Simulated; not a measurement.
{"formula": "AgAlGeSe4", "space_group": "I-4", "property": "electronic permittivity and Born charges", "method": {"name": "HSE06 perturbation theory, with the ions held, on the structure from r²SCAN+rVV10", "program": "dft", "known_error": "In our tests of HSE06 on 19 crystals without moments, the electronic permittivity was typically 2% from the measured one, and at worst 35% too low."}, "notes": ["The indices and the reflectance, at normal incidence, hold well below the gap and above the vibrations, and the polarisability is by Clausius and Mossotti's relation. A single permittivity is a mean over directions, and the single index and the reflectance follow from the mean electronic permittivity. The principal indices are listed lowest first, and the birefringence is their spread.", "Tensors have x along a and y in the plane of a and b, and a Born tensor is that of the atom at its site's listed position, with a row for each direction of the field.", "The structure's stability wasn't tested in HSE06.", "The remaining notes are on the crystal's structure and ground state.", "r²SCAN+rVV10 puts Cu's and Ag's filled d levels too high, so such a compound's gap is typically 0.6 to 1.1 eV too narrow, and can close."], "values": {"electronic_permittivity": 6.64, "refractive_index": 2.58, "principal_refractive_indices": [2.569, 2.58, 2.58], "birefringence": 0.011, "reflectance_below_the_gap": 0.194, "electronic_polarisability_Å3_per_formula_unit": 27.1, "electronic_permittivity_tensor": [[6.65, 0, 0], [0, 6.65, 0], [0, 0, 6.6]], "born_charges_e": [{"site": "Ag", "mean": 1.06, "tensor": [[1.19, -0.04, 0], [0.04, 1.19, 0], [0, 0, 0.81]]}, {"site": "Al", "mean": 2.58, "tensor": [[2.5, -0.67, 0], [0.67, 2.5, 0], [0, 0, 2.73]]}, {"site": "Ge", "mean": 2.75, "tensor": [[2.67, 0.54, 0], [-0.54, 2.67, 0], [0, 0, 2.9]]}, {"site": "Se", "mean": -1.6, "tensor": [[-1.92, -0.12, -0.57], [-0.21, -1.26, 0.14], [-0.54, 0.42, -1.61]]}]}, "structure": {"cell": {"a": 5.79, "c": 10.365}, "sites": [["Ag", "2a", 0, 0, 0], ["Al", "2c", 0, 0.5, 0.25], ["Ge", "2b", 0, 0, 0.5], ["Se", "8g", 0.223, 0.2377, 0.6389]], "relaxed_in": "r²SCAN+rVV10", "starting_structure": "a calculated one, made by putting other elements into a structure from the Materials Project or the Crystallography Open Database and relaxing it with the learned potential PET-OMat"}, "ground_state": {"method": "r²SCAN+rVV10", "program": "dft", "energy_above_hull_meV_per_atom": 0, "magnetic_order": "none"}, "run_times": {"this_property": ["HSE06 single point (7 atoms, 3×3×3 k-mesh): 7 s on 16 vCPUs (Intel Xeon).", "HSE06 DFPT permittivity and Born charges with their ground state (7 atoms, 3×3×3 k-mesh, further k-points of its own for the field's response): 81 s on 16 vCPUs (Intel Xeon).", "Together these used 23 vCPU-minutes."]}}